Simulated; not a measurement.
{"formula": "Na2Si2O5", "space_group": "Pna2_1", "property": "spin–orbit splittings at the band edges", "method": {"name": "r²SCAN with spin–orbit coupling", "program": "dft", "known_error": "In our tests on 11 semiconductors with no atom heavier than tellurium, r²SCAN's split-off energies were typically 5% under the measured ones (in Carrier and Wei, arXiv:cond-mat/0403409), while its gaps are usually too narrow, and its spin splittings have had only one test against measurement (Sakano et al., arXiv:1205.3005)."}, "notes": ["The bands, and so the gap, were made self-consistent with spin–orbit coupling, with no atom moved.", "Coordinates of k are in the reciprocal axes of the conventional cell.", "The remaining notes are on the crystal's structure and ground state.", "The gap in r²SCAN is typically 20 to 30% too narrow, by our tests."], "values": {"r²SCAN_gap_without_the_coupling_eV": 5.27, "r²SCAN_gap_with_the_coupling_eV": 5.26, "valence_top_at": "near k = (0.5, 0.25, 0.33)", "conduction_bottom_at": "Γ", "valence_spin_splitting_meV": 2, "conduction_spin_splitting_meV": 0, "conduction_spin_splitting_coefficient_α_eV_Å": "under 0.05"}, "structure": {"cell": {"a": 8.124, "b": 11.905, "c": 4.813}, "sites": [["Na", "4a", 0.0649, 0.2264, 0], ["Na", "4a", 0.1881, 0.6911, 0.0249], ["Si", "4a", 0.0525, 0.932, 0.9509], ["Si", "4a", 0.1084, 0.5256, 0.5682], ["O", "4a", 0.0285, 0.1858, 0.5158], ["O", "4a", 0.0285, 0.9618, 0.6193], ["O", "4a", 0.0571, 0.5139, 0.8981], ["O", "4a", 0.165, 0.6506, 0.5063], ["O", "4a", 0.249, 0.4293, 0.5112]], "relaxed_in": "r²SCAN", "starting_structure": "a measured one from the Crystallography Open Database"}, "ground_state": {"method": "r²SCAN", "program": "dft", "energy_above_hull_meV_per_atom": 0, "magnetic_order": "none"}, "notes_on_the_results": {"notes": ["Without the coupling, neither edge is a threefold level that lies clear of the other bands, so no split-off energy is given.", "Spins at the valence edge: the band's two branches lie 1.8 meV apart. The edge is a valley away from the k-points at which time reversal makes them meet, so it has no linear coefficient. Of such points the band comes nearest to the edge at Γ, 15 meV lower, near which its branches part by 2αk, with α of 0.10 eV Å along [1 0 0] and next to nothing across it.", "Spins at the conduction edge: the band's two branches lie within 1 meV of each other. Near Γ they have no splitting that is linear in k, or one with a coefficient under 0.05 eV Å."]}, "run_times": {"this_property": ["r²SCAN+SOC single point with band energies (36 atoms, 24 k-points, with a search for the band edges over many further k-points): 2.8 min on 16 vCPUs (AMD EPYC)."]}}